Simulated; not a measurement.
{"material": "amorphous SiO₂/largely crystalline HfO₂ with an oxide layer of 75% Mg and 25% Ga", "family": "dipole layers between amorphous silica and largely crystalline hafnia", "design": {"dopant": "Ga", "codopant": "Mg", "share": 75}, "added_cations_1e14_per_cm2": {"Ga": 1.81, "Mg": 5.44}, "method": "Learned potentials made this structure. NEP89 quenched the two films, and PET-MAD relaxed them, and then, with every mass set to 25 u, melted the middle of the stack at 5000 K, held it at 3200 K for 4.5 ps, cooled it to 1400 K in 9 ps and then to 100 K, and relaxed it. r²SCAN at 500 eV (PAW, Γ point, dipole correction) then relaxed it for up to 12 steps, towards 0.12 eV/Å. Atoms tagged 0 stayed where the potentials put them, and those tagged 2 moved as one body. The undoped stacks' and crystalline oxides' values were calculated beforehand in the DFT code, with the same PAW files. A threshold shift is the vacuum step of a blank, which is the same stack with a layer of HfO₂, less this stack's.", "check_against_measurements": "This method missed its check: for six elements, differences between mean shifts were 0.32 V off, where 0.25 was allowed and predicting no change gives 0.44. That supports a large change's direction, and not its size. The other quantities are unchecked. No measured shift was compared for Ga.", "limits": "There is no silicon channel, gate metal or fixed charge, and the layer was put at the interface by hand. The potentials have no explicit long-range electrostatics. PET-MAD's energies favour large dipoles more than r²SCAN's do, so it probably exaggerates differences between layers. The slab's free faces can set its gap. The melt's height is fixed by an assumed volume for each oxide, which the added thickness mostly repeats.", "note": "This is one small glass. Its step scatters from glass to glass by 0.6 to 1.2 V, depending on the layer, so only the mean of many is a prediction. A state's shares are as the DFT code divides it among the atoms, and another division would give other shares.", "zero_of_the_shifts": "The blank only adds HfO₂ to HfO₂, which should shift nothing, yet its vacuum step lies 0.26 ± 0.05 V from that of the stack with no layer, for an unknown cause. So the zero of these shifts is unsure by about that much, and those from the blank were mostly more negative than the measured ones. This layer's mean shift is negative from the blank and positive from the stack with no layer, so the calculation doesn't show which way it moves a threshold.", "threshold_shift_of_all_cells_V": {"mean": -0.257, "standard_error": 0.077, "cells": 128, "mean_from_the_stack_with_no_layer": 0.007}, "r2SCAN": {"vacuum_step_hafnia_less_silica_eV": -1.281, "slab_gap_eV": 4.12, "highest_filled_state_shares": {"Si": 0.03, "O": 0.94, "Hf": 0.01, "Ga": 0.0, "Mg": 0.01}, "lowest_empty_state_shares": {"Si": 0.07, "O": 0.6, "Hf": 0.05, "Ga": 0.12, "Mg": 0.16}, "threshold_shift_V": -0.636, "largest_force_left_eV_per_angstrom": 0.155, "dopants": {"Ga": {"effective_coordination_number": 3.64, "oxygen_bond_angstrom": 1.835, "share_of_its_oxygens_on_Si": 0.43, "share_of_its_oxygens_on_Hf": 0.43}, "Mg": {"effective_coordination_number": 4.15, "oxygen_bond_angstrom": 2.046, "share_of_its_oxygens_on_Si": 0.67, "share_of_its_oxygens_on_Hf": 0.5}}, "Si_O_Si_bridges": 41, "oxygens_on_one_Si": 14, "O_O_bonds": 0}, "structure_from_the_learned_potentials": {"cell_angstrom": [10.5, 10.5, 28.0], "elements": "Si Si O O Si O Si O O O O O Si O O O Si O O O O Si O O Si O O O O O Si O O O O O O Si O O Si O O O Si O O O O O O Si O Si O O O Si O Si Si O Si Si Si Si Si O Si O Si O O O O Hf O Hf O O Hf O O Hf Hf Hf O Hf Hf O Hf O O O O O O O O Hf Hf O O O Hf Hf O Hf O O O O O Hf O O Hf Hf O O O Hf O O O O O Hf O O O Hf Hf O O O O Hf Hf Hf O O O O O Ga Mg O Mg Mg O O Mg O O O O Ga O Mg Mg", "tags": "11101100101010010100111100111001100011101110011100100000011110100000011022212222111112112111122221212221221222112112221111211121112221221121212111111111111111111", "positions_angstrom": [[10.038, 5.831, 14.074], [10.185, 4.307, 11.544], [9.691, 7.622, 9.883], [8.092, 8.083, 7.687], [0.233, 2.897, 9.026], [3.135, 0.94, 16.635], [3.524, 4.917, 7.712], [3.116, 3.634, 6.768], [1.271, 9.444, 9.528], [4.098, 6.416, 5.22], [4.22, 3.058, 11.298], [0.769, 2.7, 5.791], [0.053, 8.88, 10.504], [2.774, 8.664, 6.19], [2.64, 6.227, 7.353], [7.79, 1.426, 9.464], [5.498, 5.743, 5.853], [0.405, 4.208, 10.022], [1.29, 6.825, 5.265], [4.812, 10.078, 5.784], [3.578, 8.467, 10.381], [4.494, 4.5, 10.551], [0.08, 5.659, 12.49], [3.146, 0.643, 10.517], [6.309, 0.128, 5.979], [5.06, 5.32, 7.359], [5.71, 8.451, 12.538], [4.12, 5.873, 11.347], [3.495, 4.518, 9.258], [6.863, 2.955, 7.422], [2.055, 2.389, 6.748], [5.218, 1.836, 9.297], [0.802, 8.41, 11.852], [10.346, 6.828, 7.606], [1.585, 2.335, 8.306], [8.13, 5.674, 8.7], [9.358, 9.968, 10.685], [8.152, 1.184, 13.481], [9.448, 1.01, 14.354], [6.619, 6.899, 5.797], [8.931, 1.021, 10.52], [10.269, 1.723, 10.003], [7.031, 6.656, 11.109], [3.594, 10.123, 8.22], [2.75, 7.057, 5.96], [8.594, 4.511, 11.107], [6.079, 4.512, 10.09], [5.411, 0.618, 11.691], [6.418, 1.572, 5.219], [9.166, 7.465, 5.365], [8.356, 1.507, 11.922], [3.431, 10.082, 6.613], [10.021, 4.987, 5.854], [7.791, 7.989, 6.079], [2.642, 0.963, 6.249], [6.151, 4.342, 5.245], [6.517, 0.387, 7.564], [5.723, 10.078, 12.877], [0.142, 7.176, 14.818], [2.88, 9.76, 9.658], [4.476, 1.556, 10.708], [9.66, 3.036, 7.775], [7.49, 5.335, 10.246], [9.029, 7.041, 8.526], [10.364, 6.546, 5.995], [6.956, 3.012, 5.789], [6.589, 1.735, 8.449], [8.534, 3.008, 5.392], [9.867, 3.431, 6.2], [0.062, 3.079, 12.448], [5.907, 2.376, 14.976], [7.341, 9.453, 5.526], [5.992, 7.451, 22.774], [8.384, 9.2, 20.767], [3.184, 0.45, 22.722], [5.567, 4.184, 17.698], [5.663, 2.201, 20.963], [9.801, 0.447, 21.252], [5.991, 0.451, 22.775], [3.135, 9.202, 20.765], [0.329, 7.399, 17.134], [1.73, 0.36, 18.526], [1.87, 3.628, 18.332], [3.092, 2.01, 18.548], [0.249, 3.99, 17.031], [7.136, 9.2, 22.352], [1.784, 8.808, 16.71], [8.406, 2.263, 18.641], [4.55, 7.451, 21.248], [4.21, 5.655, 17.127], [2.878, 9.06, 18.566], [8.817, 3.054, 16.852], [5.674, 7.313, 15.065], [5.663, 5.7, 20.962], [3.134, 2.202, 20.765], [0.742, 0.448, 22.778], [3.134, 5.704, 20.766], [6.182, 3.788, 15.774], [8.432, 3.952, 22.726], [8.395, 5.573, 18.688], [1.888, 5.698, 22.353], [5.991, 3.952, 22.776], [0.412, 9.199, 20.965], [7.254, 2.508, 13.996], [7.137, 5.7, 22.353], [1.887, 2.198, 22.353], [9.455, 5.757, 17.032], [7.136, 2.2, 22.353], [0.742, 3.949, 22.781], [3.183, 3.951, 22.721], [4.262, 7.425, 19.027], [2.817, 7.647, 13.494], [8.384, 2.202, 20.768], [5.407, 7.401, 17.117], [4.306, 9.097, 17.025], [3.184, 7.451, 22.724], [9.8, 7.448, 21.253], [4.551, 3.952, 21.248], [4.272, 0.254, 19.139], [9.747, 3.978, 19.073], [4.957, 2.258, 17.714], [2.792, 5.622, 18.585], [0.412, 5.699, 20.966], [6.791, 8.843, 17.664], [1.466, 5.689, 16.986], [9.33, 7.493, 18.976], [0.411, 2.199, 20.968], [5.527, 0.218, 17.459], [4.183, 4.075, 19.193], [1.629, 7.409, 18.819], [0.744, 7.448, 22.778], [1.888, 9.197, 22.352], [9.8, 3.948, 21.254], [9.836, 9.38, 17.046], [8.433, 7.451, 22.727], [8.433, 0.449, 22.725], [6.735, 6.001, 17.705], [8.507, 9.444, 18.571], [4.551, 0.452, 21.25], [0.994, 0.231, 16.575], [5.662, 9.202, 20.962], [9.594, 0.605, 19.133], [8.384, 5.703, 20.768], [7.121, 3.843, 18.938], [7.171, 10.358, 13.503], [3.405, 0.827, 14.818], [7.08, 6.966, 13.166], [6.169, 1.0, 15.778], [1.188, 8.681, 13.824], [2.479, 7.21, 11.632], [10.3, 4.399, 14.909], [8.382, 5.84, 14.064], [5.224, 7.47, 10.866], [0.802, 2.23, 16.173], [4.437, 2.266, 14.301], [7.188, 0.664, 18.502], [1.699, 0.101, 14.559], [4.378, 8.089, 14.108], [4.514, 10.006, 14.014], [8.154, 4.107, 15.213], [0.261, 2.423, 14.217]]}, "structure_after_r2SCAN": {"cell_angstrom": [10.5, 10.5, 28.0], "elements": "Si Si O O Si O Si O O O O O Si O O O Si O O O O Si O O Si O O O O O Si O O O O O O Si O O Si O O O Si O O O O O O Si O Si O O O Si O Si Si O Si Si Si Si Si O Si O Si O O O O Hf O Hf O O Hf O O Hf Hf Hf O Hf Hf O Hf O O O O O O O O Hf Hf O O O Hf Hf O Hf O O O O O Hf O O Hf Hf O O O Hf O O O O O Hf O O O Hf Hf O O O O Hf Hf Hf O O O O O Ga Mg O Mg Mg O O Mg O O O O Ga O Mg Mg", "tags": "11101100101010010100111100111001100011101110011100100000011110100000011022212222111112112111122221212221221222112112221111211121112221221121212111111111111111111", "positions_angstrom": [[9.907, 5.963, 13.764], [10.171, 4.398, 11.373], [9.709, 7.6, 9.874], [8.092, 8.083, 7.687], [0.235, 2.905, 8.994], [3.141, 1.07, 16.194], [3.524, 4.917, 7.712], [3.116, 3.634, 6.768], [1.209, 9.513, 9.435], [4.098, 6.416, 5.22], [4.126, 3.085, 11.22], [0.769, 2.7, 5.791], [0.007, 8.928, 10.417], [2.774, 8.664, 6.19], [2.64, 6.227, 7.353], [7.715, 1.506, 9.559], [5.498, 5.743, 5.853], [0.374, 4.282, 9.87], [1.29, 6.825, 5.265], [4.812, 10.078, 5.784], [3.448, 8.437, 10.312], [4.446, 4.54, 10.542], [0.064, 5.792, 12.238], [3.143, 0.631, 10.508], [6.309, 0.128, 5.979], [5.06, 5.32, 7.359], [5.637, 8.62, 12.296], [4.083, 5.91, 11.341], [3.448, 4.57, 9.256], [6.863, 2.955, 7.422], [2.055, 2.389, 6.748], [5.151, 1.884, 9.181], [0.743, 8.549, 11.789], [10.346, 6.828, 7.606], [1.585, 2.335, 8.306], [8.13, 5.674, 8.7], [9.254, 9.953, 10.486], [8.12, 1.24, 13.487], [9.366, 1.139, 14.502], [6.619, 6.899, 5.797], [8.939, 1.03, 10.485], [10.266, 1.733, 9.964], [6.95, 6.707, 10.996], [3.594, 10.123, 8.22], [2.75, 7.057, 5.96], [8.553, 4.52, 11.041], [6.03, 4.516, 10.08], [5.505, 0.793, 11.547], [6.418, 1.572, 5.219], [9.166, 7.465, 5.365], [8.612, 1.427, 11.987], [3.431, 10.082, 6.613], [10.021, 4.987, 5.854], [7.791, 7.989, 6.079], [2.642, 0.963, 6.249], [6.151, 4.342, 5.245], [6.517, 0.387, 7.564], [5.705, 10.216, 12.707], [-0.094, 7.341, 14.487], [2.82, 9.774, 9.623], [4.436, 1.615, 10.604], [9.66, 3.036, 7.775], [7.435, 5.356, 10.207], [9.029, 7.041, 8.526], [10.364, 6.546, 5.995], [6.956, 3.012, 5.789], [6.589, 1.735, 8.449], [8.534, 3.008, 5.392], [9.867, 3.431, 6.2], [0.142, 3.2, 12.259], [5.773, 2.62, 14.597], [7.341, 9.453, 5.526], [5.636, 7.769, 22.306], [8.028, 9.518, 20.298], [2.828, 0.768, 22.253], [5.23, 4.487, 17.217], [5.307, 2.519, 20.495], [9.445, 0.765, 20.784], [5.635, 0.77, 22.306], [2.778, 9.52, 20.296], [-0.066, 7.656, 16.669], [1.32, 0.566, 17.918], [1.606, 3.999, 18.057], [2.624, 2.23, 17.9], [0.018, 4.248, 16.734], [6.779, 9.518, 21.883], [1.289, 9.125, 15.957], [8.047, 2.504, 18.19], [4.194, 7.769, 20.779], [3.877, 5.964, 16.607], [2.527, 9.387, 18.06], [8.681, 3.172, 16.428], [5.62, 7.49, 14.713], [5.307, 6.018, 20.494], [2.778, 2.52, 20.297], [0.386, 0.766, 22.309], [2.778, 6.022, 20.297], [6.02, 4.059, 15.329], [8.076, 4.27, 22.258], [8.062, 5.848, 18.244], [1.531, 6.016, 21.884], [5.635, 4.27, 22.308], [0.056, 9.518, 20.496], [7.21, 2.62, 13.72], [6.781, 6.018, 21.884], [1.531, 2.517, 21.884], [9.101, 5.97, 16.565], [6.78, 2.518, 21.884], [0.386, 4.267, 22.312], [2.826, 4.269, 22.252], [3.92, 7.722, 18.584], [2.698, 7.749, 13.388], [8.028, 2.52, 20.3], [5.096, 7.662, 16.713], [3.91, 9.274, 16.517], [2.828, 7.769, 22.255], [9.443, 7.766, 20.784], [4.195, 4.27, 20.78], [3.855, 0.556, 18.666], [9.413, 4.264, 18.637], [4.566, 2.608, 17.3], [2.523, 5.967, 18.151], [0.056, 6.017, 20.497], [6.394, 9.171, 17.225], [1.127, 5.978, 16.625], [8.972, 7.772, 18.514], [0.055, 2.517, 20.499], [5.124, 0.489, 17.008], [3.96, 4.552, 18.751], [1.286, 7.815, 18.274], [0.387, 7.767, 22.309], [1.532, 9.516, 21.883], [9.444, 4.266, 20.785], [9.376, 9.595, 16.599], [8.077, 7.769, 22.258], [8.077, 0.767, 22.256], [6.391, 6.312, 17.355], [8.091, 9.73, 18.152], [4.195, 0.77, 20.781], [0.399, 0.449, 16.03], [5.306, 9.52, 20.493], [9.246, 0.869, 18.647], [8.028, 6.021, 20.299], [6.82, 4.11, 18.388], [7.13, 10.423, 13.441], [3.223, 1.078, 14.386], [6.91, 7.102, 13.03], [6.031, 1.296, 15.473], [1.126, 8.83, 13.755], [2.333, 7.209, 11.568], [10.195, 4.554, 14.608], [8.268, 5.94, 13.717], [5.133, 7.501, 10.71], [0.864, 2.496, 16.038], [4.329, 2.475, 13.896], [6.781, 0.953, 18.13], [1.452, 0.616, 14.089], [4.275, 8.284, 13.826], [4.402, 10.193, 13.736], [8.029, 4.302, 14.891], [0.344, 2.538, 13.98]]}, "run_times": ["melt and quench of 2 cells with the learned potential PET-MAD, 64 runs (161 atoms): 2,047 to 5,762 s each on 4 vCPUs (AMD EPYC, Intel Xeon).", "r²SCAN relaxation, 128 runs (161 atoms): 95 to 1,109 s each on 16 vCPUs (AMD EPYC, Intel Xeon).", "HSE06 single point, 4 runs (161 atoms): 437 to 727 s each on 16 vCPUs (AMD EPYC, Intel Xeon)."]}